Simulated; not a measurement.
{"formula": "HgGa4As4Se", "space_group": "R3m", "property": "surface energy and band edges", "of": {"face": "(0 1 -1 20)", "terminations": ["Se, with HgGa4As4 at 0.27 Å beneath it as cut", "HgGa4As4, with Se at 0.27 Å beneath it as cut"]}, "method": {"name": "r²SCAN+rVV10 on a slab, with HSE06 for the band edges that are marked so", "program": "dft", "known_error": "We haven't tested such a face's values against measurement."}, "notes": ["The cut breaks 6.1 Ga–As (2.45 to 2.46 Å), 0.9 Ga–Se (2.40 Å), 0.9 Hg–As (2.53 Å) and 0.9 Hg–Se (2.68 Å) bonds per nm², for the two new faces together.", "The slab's two sides differ, so its energy and stress are their means, and any pair of numbers is in the order of the terminations.", "The slab is bare and stoichiometric. A learned potential (PET-OMat) chose its cut and starting positions, from which r²SCAN+rVV10 relaxed it, with its middle held. A reconstruction may have been missed.", "The remaining notes are on the crystal's structure and ground state.", "Without spin–orbit coupling, a narrow gap in r²SCAN+rVV10 of a compound of Sb, Te, Hg or Tl can be too wide as well as too narrow.", "With spin–orbit coupling a gap in r²SCAN+rVV10 is usually too narrow, so it needn't be nearer the real one than the gap without."], "caution": "Some of these results are doubtful; see the notes after them.", "structure": {"cell": {"a": 4.026, "c": 50.365}, "sites": [["Hg", "3a", 0, 0, 0], ["Ga", "3a", 0, 0, 0.1949], ["Ga", "3a", 0, 0, 0.3992], ["Ga", "3a", 0, 0, 0.5925], ["Ga", "3a", 0, 0, 0.7971], ["As", "3a", 0, 0, 0.0503], ["As", "3a", 0, 0, 0.2436], ["As", "3a", 0, 0, 0.4479], ["As", "3a", 0, 0, 0.8457], ["Se", "3a", 0, 0, 0.6402]], "relaxed_in": "r²SCAN+rVV10", "starting_structure": "a calculated one, made by putting other elements into a structure from the Materials Project or the Crystallography Open Database and relaxing it with the learned potential PET-OMat", "slab": {"atoms": 90, "thickness_A": 18.4, "surface_cell": {"a": 4.03, "b": 28.67, "gamma": 90.0}}}, "values": {"mean_surface_energy_J_per_m2": 0.73, "ionisation_energy_eV": null, "electron_affinity_eV": null, "mean_tensile_surface_stress_averaged_over_directions_N_per_m": 0.5, "outer_atoms_move_out_from_slab_middle_A": [{"Se": 0.37}, {"Ga": -0.44, "As": {"least": 0.19, "greatest": 0.31}, "Hg": -0.75}]}, "ground_state": {"method": "r²SCAN+rVV10", "program": "dft", "energy_above_hull_meV_per_atom": 17, "magnetic_order": "none"}, "notes_on_the_results": {"notes": ["Once relaxed, the slab seems to have an electric field inside, which tilts its levels from one face to the other. So its levels are unreliable, and aren't given as values.", "Relaxing moves Hg atoms by up to 1.1 Å, so the values are of a face that has rearranged, and may no longer end as it was cut.", "The values leave out spin–orbit coupling, which takes the crystal's gap from 0.56 to 0.45 eV, and can move both band edges."]}, "run_times": {"this_property": ["The learned potential PET-OMat, first guess at the structure, which DFT may not use (10 atoms): 8 s on 4 vCPUs (AMD EPYC).", "The learned potential PET-OMat, screening and relaxations of candidate slabs, 4 runs (at most 128 atoms): from 34 s (1 face) to 4.7 min (14 faces) on 16 vCPUs, summing to 7.8 min.", "r²SCAN+rVV10 relaxation in a fixed cell, 7 runs (cell with vacuum): from 41 s (20 atoms, 54 k-points, 4 steps) to 3.5 min (90 atoms, 8 k-points, 7 steps) on 16 vCPUs (AMD EPYC), summing to 15 min.", "r²SCAN+rVV10 single point, 27 runs: from 12 s (10 atoms, 119 k-points) to 8.9 min (100 atoms, 28 k-points, cell with vacuum) on 16 vCPUs (AMD EPYC), summing to 69 min.", "r²SCAN+rVV10 single point, 2 runs: 29 s (20 atoms, 15 k-points, cell with vacuum) and 60 s (10 atoms, 170 k-points) on 4 vCPUs (AMD EPYC).", "r²SCAN+rVV10 single point (180 atoms, 14 k-points, cell with vacuum): 11 min on 32 vCPUs (Intel Xeon).", "r²SCAN+rVV10 single point with band energies, 2 runs (90 atoms, cell with vacuum): 4.8 min (7 k-points, bands at 15 k-points) and 6.0 min (10 k-points, bands at 17 k-points) on 16 vCPUs (AMD EPYC).", "r²SCAN+rVV10 single point with band energies (10 atoms, 100 k-points, bands at 1 k-point): 16 s on 4 vCPUs (AMD EPYC).", "HSE06 single point, 4 runs: from 28 s (10 atoms, 100 k-points) to 5.7 min (60 atoms, 4 k-points, cell with vacuum) on 16 vCPUs (AMD EPYC), summing to 11 min.", "Together these used 36 vCPU-hours.", "These runs were for 7 cuts of its faces together."]}}